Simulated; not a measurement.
{"formula": "FeO", "space_group": "C2/m", "property": "each d shell's own U and V, and the gap and moments with them", "method": {"name": "linear response for U and V in r²SCAN, starting from the crystal as relaxed in r²SCAN+U (U = 2.5 eV on Fe)", "program": "dft", "settings": {"element": "Fe"}, "run_in": "r²SCAN+U+V", "as_run": ["The DFT code calculated U and V by linear response in r²SCAN, from small finite shifts of the levels, in the ground state's magnetic order and with no atom moved, and repeated that until they were self-consistent."], "by_quantity": ["band gap, spin moment of Fe: r²SCAN with its own U and V"], "in_general": "U, the repulsion within a d shell, and V, that with the ligands' p shells, come from their occupations' response to shifted levels, self-consistently in r²SCAN, on the ground state's structure and magnetic order. A U belongs to its functional and orbitals, here the 2+ ions'. Gaps missed measured ones by 0.4 eV on average in chlorides, bromides and chalcogenides, and 1 in oxides. MnF₂'s is over 3 eV too narrow. The DFT code calculates the states, their responses and each U and V. Our own scripts take means, gaps and orbitals' shares from its outputs, and the middle of any V that it gives only as a range.", "caveats": ["U and V are calculated, but the orbitals on which they act were chosen here partly for giving gaps nearer to some measured ones, perhaps including this crystal's.", "Real wüstite lacks some of its Fe. This is ideal FeO, starting from the slightly rhombohedral cell that was measured at 10 K."]}, "notes": ["The DFT code calculated U and V by linear response in r²SCAN, from small finite shifts of the levels, in the ground state's magnetic order and with no atom moved, and repeated that until they were self-consistent."], "structure": {"cell": {"a": 5.113, "b": 3.202, "c": 3.185, "beta": 127.23}, "sites": [["Fe", "2a", 0, 0, 0], ["O", "2d", 0, 0.5, 0.5]], "relaxed_in": "r²SCAN+U (U = 2.5 eV on Fe)", "starting_structure": "a measured one from the Crystallography Open Database"}, "values": {"mean_U_by_linear_response_in_r²SCAN_in_eV": 6.0, "mean_V_to_the_ligands_by_linear_response_in_r²SCAN_in_eV": 1.09, "band_gap_by_r²SCAN+U+V_in_eV": 3.05, "band_gap_by_r²SCAN+U_with_its_own_U_and_no_V_in_eV": 3.06, "largest_moment_of_an_atom_by_r²SCAN+U+V_in_μB": 3.42}, "notes_on_the_results": {"notes": ["U: Fe 6.00 eV. V: Fe–O 1.09 eV at 2.04 Å. The Fe–O bonds of 2.26 Å take the V of those of 2.04 Å, here and in the mean, since they join the same two atoms of the cell.", "Raising the d levels of one Fe atom drives electrons out of its shell at 0.0496 per eV with the potential held, and at 0.0384 once the other electrons have responded. U is roughly the difference of those two rates' reciprocals.", "Occupations of the natural d orbitals, out of 1: Fe, 6.20 electrons, majority 1.00 × 5 and minority 0.99, 0.12, 0.06, 0.03 × 2.", "Band gap: U and V give 3.05 eV, the same U alone gives 3.06 eV, and plain r²SCAN gives 0.47 eV.", "Moments within atomic spheres, with U and V, with the same U alone and with neither, in turn: Fe 3.42, 3.45 and 3.30 μB.", "Within 0.3 eV of the k-mesh's band edges, the valence band is 63% Fe d and 36% O p, and the conduction band almost wholly of other orbitals than Fe d and O p. Here d is counted on the 2+ ions' orbitals, and the other orbitals are all the rest, such as s bands and the other cations' empty shells."]}, "run_times": {"this_calculation": ["r²SCAN+U+V self-consistent Hubbard parameters by finite-difference linear response in the cell and a supercell, with ground states and bands (32 atoms, 2×2×2 k-mesh, spin-polarised): 14 min on 16 vCPUs (Intel Xeon)."]}}